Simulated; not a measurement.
{"formula": "Fe5Sn7", "space_group": "I4mm", "property": "magnetic ground state among collinear orders", "method": {"name": "r²SCAN", "program": "dft", "known_error": "On metals of V to Ni other than oxides and halides in our tests, it told rightly whether a magnet has a net moment or is an antiferromagnet in 82 of 96, made strong magnets' net moments 14% too large on average, and gave moments to 13 of 22 that have no magnetic order. Its competing phases and elements may have used one too. Put on one zero, their energies agreed within 0.13 meV per atom in nine of ten, but about one magnetic run in fifty ended in another state."}, "notes": ["The moments are spins alone, and a site's is that within a sphere whose radius is about 0.4 of its atom's shortest bond.", "A label such as Fe1 counts that element's sites, in the structure's order.", "The values with spin–orbit coupling rest on a further run, with no atom moved and the spins started along c. All the others leave it out.", "r²SCAN puts the magnetic metals Cr, Fe and Co too low in energy beside many of their compounds, so one that has been made can seem unstable, most of all where that element is among its competing phases. r²SCAN puts grey tin, the reference for Sn, about 0.1 eV per atom too far below white tin, the metal (against the real difference in Mehl et al., arXiv:2010.07168). So a metal's formation energy can be about 0.1 eV too high for each Sn atom, as our fit to measured intermetallics also finds, with a wide scatter. That changes its energy above the hull only where elemental Sn is a competing phase.", "r²SCAN can give a metal moments that are too large, or that the real one lacks, and can choose the wrong order."], "caution": "Some of these results are doubtful; see the notes after them.", "structure": {"cell": {"a": 8.435, "c": 6.578}, "sites": [["Fe", "2a", 0, 0, 0], ["Fe", "8d", 0.2089, 0, 0.2824], ["Sn", "2a", 0, 0, 0.6032], ["Sn", "4b", 0, 0.5, 0.061], ["Sn", "8c", 0.2185, 0.2185, 0.9566]], "relaxed_in": "r²SCAN", "starting_structure": "a calculated one from the Alexandria database"}, "values": {"magnetic_order": "antiferromagnetic", "kind_of_order_is_decided_in_this_method": true, "net_moment_μB_per_formula_unit": 0.0, "site_moments_μB": {"Fe1": [2.38, -2.38], "Fe2": [2.64, -2.64], "Sn1": [0.06, -0.06], "Sn3": [0.05, -0.05, 0.02, -0.02]}, "with_spin_orbit": {"sizes_of_spin_moments_μB": {"Fe": {"from": 2.38, "to": 2.64}}}, "without_it_on_the_same_k_points": {"sizes_of_spin_moments_μB": {"Fe": {"from": 2.38, "to": 2.64}}}, "list_of_orders": [{"order": "the ground state's order (spins opposed in none of the Fe1–Fe2 pairs at 2.49 Å, none of the Fe2–Fe2 pairs at 2.50 Å, half at 4.81 Å and all at 4.97 Å)", "energy_meV_per_magnetic_atom": -0.8}, {"order": "parallel spins", "energy_meV_per_magnetic_atom": 0}, {"order": "spins opposed in none of the Fe1–Fe2 pairs at 2.49 Å, none of the Fe2–Fe2 pairs at 2.50 Å, half at 4.81 Å and half at 4.97 Å", "energy_meV_per_magnetic_atom": 0.0}, {"order": "spins opposed in all of the Fe1–Fe2 pairs at 2.49 Å, none of the Fe2–Fe2 pairs at 2.50 Å, half at 4.81 Å and all at 4.97 Å", "energy_meV_per_magnetic_atom": 163}]}, "ground_state": {"method": "r²SCAN", "program": "dft", "energy_above_hull_meV_per_atom": 156}, "notes_on_the_results": {"notes": ["By their coarse meshes of k-points, the list's energies can be several meV off.", "Spins are parallel out to 3.52 Å, and opposed in half of the Fe2–Fe2 pairs at 4.78 Å and in all at 4.91 Å. The spins form (110) layers 1.2 to 3.5 Å apart, three up and three down.", "This is the lowest state found from 15 collinear starts. The list's distances and energies, per Fe, are from rougher runs with fewer k-points, on the structure relaxed from parallel spins. With the two compared states relaxed and with the full k-points, this state lies 10.4 meV per Fe below parallel spins. The list leaves out further states, from +2.9 up."]}}